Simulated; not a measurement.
{"formula": "Ba2Ag2SbP", "space_group": "P-6m2", "property": "Seebeck coefficient against doping and temperature", "of": {"carriers": "electrons"}, "method": {"name": "Boltzmann equation at a constant relaxation time, on HSE06's bands with spin–orbit coupling, as our own script fitted them to its levels and r²SCAN's", "program": "The DFT code and BoltzTraP2 26.3.1", "known_error": "In our tests on five undoped semimetals at 300 K, it had the wrong sign in two, and missed the measured coefficients by 8 to 79 μV/K, while it gave another, Fe₂VAl, a false gap of about 1 eV. In later tests with the DFT code on ScAs and WSi₂, whose bands overlap by over 1 eV, it had the right signs, and missed their small coefficients by up to 7 μV/K. In our tests on 16 doped crystals with gaps under 1 eV in r²SCAN, it missed 66 measured coefficients by 20 μV/K in the median, and nine in ten by under 70. Our checks add no k-points between the lines that a note describes, so a value can occasionally be off by several times what they show, above all where many bands cross near an edge, as in a supercell."}, "notes": ["The undoped values hang on the gap, and the coefficient above all on the assumption that electrons and holes have the same relaxation time. At 300 K they hold only for a perfect crystal, since a real one's defects can outnumber so few carriers.", "Each mass is that of one parabolic band with as many electrons and the same conductivity or Seebeck coefficient. Those are of the electrons alone, and count the undoped crystal's own among them.", "The values without an axis are for grains of all orientations side by side.", "While one sign of carrier conducts, the coefficient depends on how the relaxation time changes with energy, and not on its length. The second set of values has scattering in proportion to the density of states, which in doped crystals missed measurements by more, nearly always falling short, and sometimes had the wrong sign.", "Doping only moves the Fermi level in the static crystal's bands, which is crude at 10²¹ per cm³. Phonon drag and polarons are left out, and whether the crystal can be so doped or so heated isn't calculated.", "The remaining notes are on the crystal's structure and ground state.", "The ground state's two gaps alone don't show whether spin–orbit coupling has inverted the bands.", "With spin–orbit coupling a gap in r²SCAN+rVV10 is usually too narrow, unless the bands are inverted, so it needn't be nearer the real one than the gap without."], "caution": "Some of these results are doubtful; see the notes after them.", "values": {"net_doping_per_cm3": [1e+18, 1e+19, 1e+20, 1e+21], "seebeck_coefficient_microvolt_per_K": {"300 K": [-508, -313, -140, -58], "600 K": [-203, -418, -243, -111], "900 K": [29, -213, -308, -153]}, "seebeck_coefficient_with_scattering_by_density_of_states_microvolt_per_K": {"300 K": [-448, -254, -79, 0], "600 K": [301, -220, -150, -23], "900 K": [213, 207, -140, -58]}, "seebeck_coefficient_by_axis_microvolt_per_K": {"a": {"300 K": [-509, -314, -141, -62], "600 K": [-193, -420, -246, -114], "900 K": [37, -207, -311, -155]}, "c": {"300 K": [-501, -305, -132, -22], "600 K": [-324, -396, -213, -61], "900 K": [-100, -289, -275, -124]}}, "conductivity_over_relaxation_time_1e18_per_ohm_m_s": {"300 K": [0.081, 0.81, 7.6, 48], "600 K": [0.14, 0.65, 6.1, 44], "900 K": [0.88, 0.92, 5.0, 39]}, "conductivity_over_relaxation_time_by_axis_1e18_per_ohm_m_s": {"a": {"300 K": [0.11, 1.1, 10, 66], "600 K": [0.19, 0.89, 8.3, 61], "900 K": [1.2, 1.3, 6.8, 55]}, "c": {"300 K": [0.026, 0.26, 2.4, 11], "600 K": [0.033, 0.19, 1.7, 8.9], "900 K": [0.15, 0.19, 1.2, 7.5]}}, "undoped_seebeck_coefficient_microvolt_per_K": {"300 K": 226, "600 K": 89, "900 K": 57}, "undoped_seebeck_coefficient_with_scattering_by_density_of_states_microvolt_per_K": {"300 K": 628, "600 K": 314, "900 K": 210}, "undoped_seebeck_coefficient_by_axis_microvolt_per_K": {"a": {"300 K": 247, "600 K": 100, "900 K": 64}, "c": {"300 K": -51, "600 K": -60, "900 K": -71}}, "undoped_conductivity_over_relaxation_time_1e18_per_ohm_m_s": {"300 K": 0.0013, "600 K": 0.14, "900 K": 0.9}, "undoped_conductivity_over_relaxation_time_by_axis_1e18_per_ohm_m_s": {"a": {"300 K": 0.0018, "600 K": 0.2, "900 K": 1.3}, "c": {"300 K": 0.00026, "600 K": 0.028, "900 K": 0.15}}, "undoped_carriers_of_each_sign_per_cm3": {"300 K": 4700000000000000.0, "600 K": 6.8e+17, "900 K": 5.4e+18}, "fermi_level_above_the_conduction_band_bottom_eV": {"300 K": [-0.09, -0.02, 0.06, 0.21], "600 K": [-0.23, -0.12, 0.01, 0.19], "900 K": [-0.29, -0.24, -0.07, 0.15]}, "conductivity_mass_in_electron_masses": {"300 K": [0.35, 0.35, 0.37, 0.59], "600 K": [0.43, 0.44, 0.46, 0.64], "900 K": [0.55, 0.56, 0.57, 0.71]}, "seebeck_mass_in_electron_masses": {"300 K": [1.1, 1.1, 1.2, 2.0], "600 K": [1.4, 1.4, 1.5, 2.0], "900 K": [1.7, 1.7, 1.8, 2.1]}, "highest_power_factor_over_relaxation_time_1e10_W_per_m_K2_s": {"300 K": 16, "600 K": 54, "900 K": 92}, "doping_at_that_power_factor_per_cm3": {"300 K": 1e+21, "600 K": 1e+21, "900 K": 1e+21}, "seebeck_coefficient_at_that_power_factor_microvolt_per_K": {"300 K": -58, "600 K": -111, "900 K": -153}, "with_a_coefficient_of_at_least_100_microvolt_per_K": {"highest_power_factor_over_relaxation_time_1e10_W_per_m_K2_s": {"300 K": 15}, "doping_at_that_power_factor_per_cm3": {"300 K": 2e+20}, "seebeck_coefficient_at_that_power_factor_microvolt_per_K": {"300 K": -101}}, "gap_of_these_bands_eV": 0.38}, "structure": {"cell": {"a": 4.683, "c": 9.009}, "sites": [["Ba", "2g", 0, 0, 0.2375], ["Ag", "1c", "1/3", "2/3", 0], ["Ag", "1f", "2/3", "1/3", 0.5], ["Sb", "1d", "1/3", "2/3", 0.5], ["P", "1e", "2/3", "1/3", 0]], "relaxed_in": "r²SCAN+rVV10", "starting_structure": "a calculated one from the Open Quantum Materials Database"}, "ground_state": {"method": "r²SCAN+rVV10", "program": "dft", "energy_above_hull_meV_per_atom": 33, "magnetic_order": "none"}, "notes_on_the_results": {"notes": ["The bands are r²SCAN's, corrected by a fit to HSE06's own levels at 47 k-points. Near the edges the fit misses a point that is left out of it by about 1 meV, on average.", "The bands have a gap of 0.38 eV, against a gap of 0.12 eV in r²SCAN with spin–orbit coupling.", "Within 0.3 eV of their bottom, the conduction bands have minima at M (3 valleys), at Γ (one valley, 0.03 eV higher) and at M (3 valleys, 0.12 eV higher). Valleys with a barrier of under 15 meV between them count as one. Where two bands cross, the interpolation can make the crossing look like a valley.", "The sums count the calculated bands' states within 1.2 eV of the band edges, with BoltzTraP2's limit on the Fermi function's argument (fd._FD_XMAX) set to 60. For the second set, our script finds the mean squared velocity at each energy in bins of 0.005 meV, on up to eight randomly shifted k-meshes.", "BoltzTraP2 interpolated the bands from 307 k-points that symmetry leaves distinct, and misses further points near the edges by about 1 meV. The crystal's lattice planes lie up to 9.0 Å apart, so each k-point near a band edge was put on a line of 16 across the zone, at right angles to those planes. As a check, the sums were repeated with lines of half as many, and with a Fourier series that is smoother from one line to the next, each time with other random shifts. That changes the given tables of Seebeck coefficients and conductivities by 2% or less, with a coefficient's size taken as at least 86 μV/K and at most 500.", "The undoped crystal's own electrons and holes change the coefficient by 10 μV/K or more up to 10¹⁹ per cm³ at 600 K and up to 10¹⁹ at 900 K, and the second set's often at heavier doping and lower temperature too. Those values, of which some even have their sign reversed, hang on the gap, and on giving electrons and holes the same relaxation time.", "The highest power factor is sought among the dopings of 10¹⁷ to 10²¹ per cm³ that give the coefficient the carriers' own sign, and leave the Fermi level within 0.5 eV of the gap. At 300, 600 and 900 K it is still rising at one of those limits. At 300 K its coefficient is under 100 μV/K in size, so the carriers' own conduction of heat would leave a poor thermoelectric.", "The remaining notes are on the crystal's structure and ground state.", "In r²SCAN+rVV10, a gap as narrow as this crystal's is often half the real one, or less."]}, "run_times": {"this_property": ["r²SCAN single point, 2 runs (6 atoms): 7 s (75 k-points) and 12 s (256 k-points) on 4 vCPUs (AMD EPYC).", "r²SCAN single point with band energies, 2 runs (6 atoms, 196 k-points): 12 s (bands at 8 k-points) and 20 s (bands at 76 k-points) on 4 vCPUs (AMD EPYC).", "r²SCAN+SOC single point with band energies, 3 runs (6 atoms, 144 k-points): from 22 s (bands at 30 k-points) to 31 s (bands at 72 k-points) on 16 vCPUs (Intel Xeon), summing to 79 s.", "r²SCAN+SOC single point with band energies, 3 runs (6 atoms, 144 k-points): from 42 s (bands at 12 k-points) to 44 s (bands at 8 k-points) on 4 vCPUs (Intel Xeon), summing to 2.1 min.", "Gaussian-process model of a hybrid's correction to the bands, 3 runs: 1 s each on 4 vCPUs (Intel Xeon), summing to 3 s.", "HSE06+SOC single point with band energies, 2 runs (6 atoms, 32 k-points, light settings): 80 s (bands at 17 k-points) and 2.0 min (bands at 22 k-points) on 16 vCPUs (AMD EPYC).", "r²SCAN+SOC single point with band energies (6 atoms, 144 k-points, bands at 159 k-points): 96 s on 16 vCPUs (Intel Xeon).", "BoltzTraP2, band interpolation and Boltzmann transport, 3 runs (6 atoms, 8 bands): from 13 s to 23 s (both of those: 307 irreducible k-points) on 4 vCPUs (AMD EPYC), summing to 56 s.", "BoltzTraP2, band interpolation and search for valleys (6 atoms, 8 bands, 154 irreducible k-points): 11 s on 4 vCPUs (AMD EPYC).", "Together these used 1.9 vCPU-hours."]}}